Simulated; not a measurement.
{"formula": "Ag2WO4", "space_group": "Pnnm", "property": "relaxed structure and ground state", "method": {"name": "BLYP", "program": "dft", "in_general": "The crystal is relaxed with density functional theory in a plane-wave PAW code, using BLYP, a GGA functional, with spin. DFT starts from a learned potential's guess (PET-MAD or PET-OMat) where that lies near the starting structure, and from the starting structure too where the guess goes far. A few collinear magnetic orders are tried wherever a moment survives, and the relaxation keeps the starting symmetry unless such an order lowers it. All this is at 0 K, for perfectly ordered crystals, without zero-point energy, spin–orbit coupling, a Hubbard U or long-range dispersion forces."}, "values": {"volume_Å3_per_atom": 15.51, "density_g_per_cm3": 7.09, "formation_energy_eV_per_atom": -1.403, "band_gap_eV": 1.85, "least_direct_gap_eV": 1.85, "magnetic_order": "none"}, "structure": {"cell": {"a": 6.108, "b": 10.44, "c": 13.623}, "sites": [["Ag", "2a", 0, 0, 0], ["Ag", "2c", 0, 0.5, 0], ["Ag", "4e", 0, 0, 0.2993], ["Ag", "8h", 0.0085, 0.2415, 0.1481], ["W", "4f", 0, 0.5, 0.3651], ["W", "4g", 0.4859, 0.7297, 0], ["O", "4g", 0.2854, 0.38, 0], ["O", "4g", 0.3389, 0.9143, 0], ["O", "8h", 0.1674, 0.6516, 0.3973], ["O", "8h", 0.1804, 0.1726, 0.3975], ["O", "8h", 0.196, 0.4291, 0.2832]], "relaxed_in": "BLYP", "starting_structure": "a calculated one from the Materials Project", "before_relaxation": {"space_group": "Pnn2", "cell": {"a": 5.95, "b": 11.164, "c": 12.305}, "sites": [["Ag", "2a", 0, 0, 0], ["Ag", "2a", 0, 0, 0.3267], ["Ag", "2a", 0, 0, 0.6621], ["Ag", "2b", 0, 0.5, 0.3111], ["Ag", "4c", 0.0132, 0.2458, 0.1433], ["Ag", "4c", 0.0204, 0.2378, 0.4981], ["W", "2b", 0, 0.5, 0.6748], ["W", "2b", 0, 0.5, 0.964], ["W", "4c", 0.0359, 0.2494, 0.8216], ["O", "4c", 0.1276, 0.8109, 0.9366], ["O", "4c", 0.1354, 0.8114, 0.7086], ["O", "4c", 0.1497, 0.5872, 0.8205], ["O", "4c", 0.1858, 0.5795, 0.5821], ["O", "4c", 0.1921, 0.5751, 0.0567], ["O", "4c", 0.1985, 0.3666, 0.709], ["O", "4c", 0.2005, 0.3657, 0.9319], ["O", "4c", 0.2111, 0.6539, 0.3179]]}}, "notes_on_the_results": {"notes": ["Relaxed Ag₂WO₄: space group Pnnm, 56 atoms in the primitive cell, 15.51 Å³ per atom, 7.09 g/cm³", "The crystal began in space group Pnn2 with 56 atoms in the primitive cell, and ended within 0.03 Å of this higher symmetry.", "Neighbours: Ag1 and Ag2 have 6 O (2 at 2.15 to 2.26 and 4 at 2.93 to 3.00 Å, the nearest two 180° apart). Ag3 has 4 O (2 at 2.29 and 2 at 2.50 Å) [AgO₄ tetrahedron, angles 98 to 121°]. Ag4 has 5 O (2 at 2.28 and 3 at 2.77 to 3.00 Å, the nearest two 148° apart) [1 more O at 3.35 Å]. W1 has 6 O (2 at 1.80, 2 at 1.93 and 2 at 2.27 Å) [WO₆ octahedron, uneven bonds, angles 72 to 103°]. W2 has 6 O (3 at 1.81 to 1.83 and 3 at 2.13 to 2.17 Å) [WO₆ octahedron, uneven bonds, angles 72 to 103°]. O1 and O5 have 1 W at 1.80 to 1.81 Å and 3 Ag (1 at 2.15 to 2.29 and 2 at 2.77 to 3.00 Å). O2 has 3 W (1 at 2.13 and 2 at 2.27 Å) and 1 Ag at 2.26 Å. O3 has 2 W at 1.93 and 2.17 Å and 2 Ag at 2.28 and 2.93 Å. O4 has 1 W at 1.83 Å and 3 Ag (1 at 2.28, 1 at 2.50 and 1 at 3.00 Å). The shortest Ag–Ag distance is 3.23 Å, W–W 3.37 Å and Ag–W 3.56 Å.", "DFT ends in this structure both from the starting structure and from a learned potential's guess.", "Formation energy: −1.403 eV per atom, from fcc Ag (space group Fm-3m), bcc W (space group Im-3m) and O₂ molecules.", "Magnetism: no moments survive from a start with parallel spins.", "Band gap (BLYP): 1.85 eV, direct, at Γ."]}, "run_times": {"this_calculation": ["The learned potential PET-MAD, first guess at the structure, which DFT may not use (56 atoms): 23 s on 4 vCPUs (Intel Xeon).", "BLYP single point, 2 runs (56 atoms, 12 k-points, spin-polarised): 2.7 to 3.1 min each on 4 vCPUs (Intel Xeon).", "BLYP single point (56 atoms, 54 k-points): 23 s on 16 vCPUs (AMD EPYC).", "BLYP relaxation, 4 runs (56 atoms): from 10 s (12 k-points, 2 steps) to 43 s (12 k-points, 12 steps) on 16 vCPUs (AMD EPYC), summing to 89 s.", "BLYP single point with band energies (56 atoms, 12 k-points, bands at 39 k-points): 32 s on 16 vCPUs (Intel Xeon).", "BLYP single point with band energies (56 atoms, 12 k-points, bands at 4 k-points): 39 s on 4 vCPUs (Intel Xeon).", "Together these used 65 vCPU-minutes."]}}